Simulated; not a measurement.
{"material": "P-3m1 Ti₂O(10-10) on I4/mmm Mn₂Au(110)", "family": "joints between two conductors", "design": {"substrate": "Mn2Au", "film": "Ti2O", "fit": 1}, "method": "One abrupt interface between two stoichiometric slabs in vacuum, at 0 K, with the film strained to the substrate. Indices are on the axes of each space group's standard setting. Each crystal was relaxed beforehand in r²SCAN+rVV10 in VASP. The learned potential PET-MAD ranked its faces and endings, and with D3 chose the arrangement, and but for magnetic metals and some other magnets set the film's thinning and inner displacements and each slab's far face, which DFT holds as they are. r²SCAN+rVV10 in our DFT code (PAW, 480 eV, dipole correction) relaxed up to 6 Å on each side of the interface, and the same atoms of each slab alone, for up to three pairs of endings. The values are those of the pair with the highest work of separation less the cost of its two cuts, which is the potential's less what the bare slabs gain in DFT.", "check_against_measurements": {"summary": "The works were compared with published values for 30 pairs. The 6 pairs of solid elements, whose values rest on estimated surface energies, were 0.27 J/m² off (root mean square), but the 24 of a metal on a carbide, nitride or boride, mostly measured as liquid drops and then raised by 28% (the median by which the solid metals' calculated surface energies exceed their liquids' measured surface tensions), were 1.3 J/m² too high on average, and their differences hardly beat predicting none (1.15 against 1.26 J/m²). The work functions of 41 faces, nearly all of elements, were 0.31 eV off, and 0.11 eV too low on average. Works between other compounds, and the distance, are unchecked. About a fifth of the library was added after this comparison: most of its magnets, ordered alloys and semimetals, every crystal of over 24 atoms, and those with Pr, Nd or a noble gas.", "properties": {"work of separation": {"bar": "missed, with an error in a change of 1.18 J/m², against a bar of 0.45 and 1.44 for predicting no change", "least_change_taken_as_resolved": "1.45 J/m²"}, "contact potential": {"bar": "missed, with an error in a change of 0.41 eV, against a bar of 0.30 and 0.82 for predicting no change", "least_change_taken_as_resolved": "0.45 eV"}}}, "warnings": ["r²SCAN often makes a magnetic metal's moments too large, as it may Mn₂Au's.", "Nothing tests how far the two crystals would react in time, or whether this interface could be grown. Other faces, endings or oxygen contents can give very different values."], "substrate": {"formula": "Mn2Au", "space_group": "I4/mmm", "lattice_lengths_A": [3.306, 3.306, 8.453], "face": "(110)", "cells_in_the_ending": 1, "outer_planes_before_relaxing": "Mn₂Au, Mn₂Au at 2.3 Å", "on_the_relaxed_bare_face": "each element's outermost atom lies at a depth of 0.0 Å for Mn and 0.0 Å for Au", "space_group_note": "The group is that without the spins. The cell was relaxed in a magnetic order of lower symmetry.", "bare_work_function_eV": 4.71}, "film": {"formula": "Ti2O", "space_group": "P-3m1", "lattice_lengths_A": [2.948, 2.948, 4.814], "face": "(10-10)", "cells_in_the_ending": 1, "outer_planes_before_relaxing": "Ti, Ti at 0.9 Å, O at 1.7 Å, Ti at 2.6 Å", "on_the_relaxed_bare_face": "each element's outermost atom lies at a depth of 0.0 Å for Ti and 1.7 Å for O", "note": "The lattice lengths are the unstrained crystal's, and the bare levels the strained film's.", "bare_work_function_eV": 3.67}, "fit": "3 cells of Ti₂O(10-10) on 2 of Mn₂Au(110), with [0001] along [1-10], in 39.5 Å² and 75 atoms; the film is strained by −2.9% and −4.4% in the plane and +3.0% along its normal", "values": {"work_of_separation_J_per_m2": 3.67, "shortest_distance_across_A": 2.6, "contact_potential_eV": -1.04}, "standard_errors": {}, "definitions": {"work_of_separation_J_per_m2": "The energy to part the interface into two relaxed slabs, with the film still strained.", "shortest_distance_across_A": "The shortest distance between an atom of the substrate and one of the film.", "contact_potential_eV": "The film's work function less the substrate's, on the bare faces that join."}, "search": ["the learned potential PET-MAD, with D3's dispersion, relaxed 32 placings of 2 pairs of endings, and has a work of separation of 5.12 J/m² for this one", "Mn₂Au ends, before relaxing and in one cell of its face, in Mn₂Au, Mn₂Au at 2.3 Å", "Ti₂O ends, before relaxing and in one cell of its face, in Ti, Ti at 0.9 Å, O at 1.7 Å, Ti at 2.6 Å", "the potential has no spin, and was given V in place of Mn", "in the search, magnetic Mn₂Au kept its bulk's structure throughout"], "other_endings": [], "bonding": "shortest distance across 2.60 Å (Ti–Au, the film's atom first); contacts within 1.17 times their covalent radii and 0.7 Å of both atoms' shortest: Ti–Au 12.7 per nm² at 2.60–3.00 Å, Ti–Mn 30.4 per nm² at 2.68–3.37 Å", "magnetism": ["bulk Mn₂Au is antiferromagnetic, with 4.0 µB on Mn, which came lowest from 8 collinear starts in VASP's r²SCAN before it was relaxed, by 216 meV for each magnetic atom; longer and non-collinear orders weren't tried, and the real crystal's may differ", "in our DFT code's spheres, which differ from VASP's, its magnetic atoms nearest the interface have 3.8 µB on Mn, against 4.1 µB on Mn at the bare face; inside the slab they have 3.9 to 4.0 µB on Mn", "Mn₂Au's cells are counted as magnetic ones, and its slab's moments needn't cancel", "with spins started as in the bulk, the joined cell has 0.7 µB, and its parts 0.0"], "moments_of_the_structures_atoms_bohr_magnetons": [4.13, -4.13, 0.0, 3.96, -3.96, -0.0, 3.99, -3.9, 0.0, 3.88, -4.02, -0.0, 3.85, -3.84, -0.0, 4.13, -4.13, 0.0, 3.96, -3.96, 0.0, 3.9, -3.99, -0.0, 4.02, -3.88, 0.0, 3.83, -3.85, 0.0, 0.01, 0.07, -0.03, -0.01, -0.01, -0.01, 0.0, -0.01, 0.0, -0.0, -0.01, -0.0, -0.0, 0.0, 0.17, 0.01, 0.06, -0.03, 0.0, -0.01, -0.01, 0.0, -0.0, 0.0, 0.0, -0.0, 0.01, 0.0, -0.02, -0.04, -0.02, 0.06, 0.25, 0.0, 0.02, -0.01, -0.0, -0.0, -0.0, -0.0, 0.01, -0.01, 0.0, -0.0, -0.16], "structure": {"cell_A": [[4.676, 0.0, 0.0], [0.0, 8.453, 0.0], [0.0, 0.0, 38.4]], "symbols": "Mn Mn Au Mn Mn Au Mn Mn Au Mn Mn Au Mn Mn Au Mn Mn Au Mn Mn Au Mn Mn Au Mn Mn Au Mn Mn Au O Ti Ti O Ti Ti O Ti Ti O Ti Ti O Ti Ti O Ti Ti O Ti Ti O Ti Ti O Ti Ti O Ti Ti O Ti Ti O Ti Ti O Ti Ti O Ti Ti O Ti Ti", "substrate_atoms": 30, "positions_from_the_learned_potential_A": [[4.68, 2.8, 7.6], [2.34, 1.43, 7.6], [0.0, 0.0, 7.6], [2.34, 2.8, 9.94], [0.0, 1.43, 9.94], [2.34, 0.0, 9.94], [4.68, 2.8, 12.28], [2.34, 1.43, 12.28], [0.0, 0.0, 12.28], [2.34, 2.8, 14.62], [0.0, 1.43, 14.62], [2.34, 0.0, 14.62], [4.68, 2.8, 16.95], [2.34, 1.43, 16.95], [0.0, 0.0, 16.95], [2.34, 7.03, 7.6], [0.0, 5.65, 7.6], [2.34, 4.23, 7.6], [4.68, 7.03, 9.94], [2.34, 5.65, 9.94], [-0.0, 4.23, 9.94], [2.34, 7.03, 12.28], [0.0, 5.65, 12.28], [2.34, 4.23, 12.28], [4.68, 7.03, 14.62], [2.34, 5.65, 14.62], [-0.0, 4.23, 14.62], [2.34, 7.03, 16.95], [0.0, 5.65, 16.95], [2.34, 4.23, 16.95], [1.85, 5.64, 30.8], [0.74, 7.05, 30.11], [3.16, 5.64, 29.34], [1.87, 7.05, 28.39], [0.58, 5.63, 27.51], [3.05, 4.23, 26.64], [1.77, 5.63, 25.78], [0.52, 7.02, 24.91], [2.99, 5.63, 24.04], [1.72, 7.04, 23.17], [0.45, 5.63, 22.28], [2.94, 4.22, 21.47], [1.64, 5.65, 20.6], [0.49, 7.03, 19.53], [2.92, 5.62, 19.03], [1.85, 0.0, 30.8], [0.74, 1.41, 30.11], [3.16, 0.01, 29.34], [1.87, 1.41, 28.39], [0.58, 8.45, 27.51], [3.05, 7.05, 26.64], [1.77, 8.45, 25.78], [0.52, 1.39, 24.91], [3.0, 8.44, 24.03], [1.72, 1.4, 23.17], [0.47, 8.44, 22.25], [2.95, 7.04, 21.46], [1.67, 8.45, 20.55], [0.5, 1.42, 19.53], [2.95, 8.45, 18.97], [1.85, 2.82, 30.8], [0.74, 4.23, 30.11], [3.16, 2.83, 29.34], [1.87, 4.23, 28.39], [0.58, 2.81, 27.51], [3.05, 1.42, 26.64], [1.77, 2.82, 25.78], [0.52, 4.2, 24.91], [2.99, 2.81, 24.04], [1.71, 4.22, 23.17], [0.45, 2.8, 22.28], [2.95, 1.39, 21.46], [1.64, 2.79, 20.6], [0.48, 4.22, 19.6], [2.92, 2.82, 19.03]], "relaxed_positions_A": [[4.68, 2.8, 7.6], [2.34, 1.43, 7.6], [0.0, 0.0, 7.6], [2.34, 2.8, 9.94], [0.0, 1.43, 9.94], [2.34, 0.0, 9.94], [4.68, 2.8, 12.28], [2.34, 1.43, 12.28], [0.0, 0.0, 12.28], [2.35, 2.8, 14.53], [0.01, 1.41, 14.68], [2.33, -0.0, 14.53], [4.74, 2.81, 17.15], [2.28, 1.42, 16.78], [0.04, -0.0, 17.2], [2.34, 7.03, 7.6], [0.0, 5.65, 7.6], [2.34, 4.23, 7.6], [4.68, 7.03, 9.94], [2.34, 5.65, 9.94], [0.0, 4.23, 9.94], [2.34, 7.03, 12.28], [0.0, 5.65, 12.28], [2.34, 4.23, 12.28], [4.68, 7.04, 14.68], [2.35, 5.66, 14.53], [0.02, 4.23, 14.7], [2.28, 7.03, 16.78], [0.06, 5.64, 17.15], [2.33, 4.22, 16.82], [1.87, 5.65, 30.95], [0.76, 7.06, 30.26], [3.17, 5.65, 29.49], [1.88, 7.05, 28.54], [0.6, 5.64, 27.66], [3.07, 4.24, 26.79], [1.79, 5.64, 25.93], [0.54, 7.03, 25.07], [3.02, 5.64, 24.17], [1.75, 7.04, 23.31], [0.48, 5.63, 22.47], [2.96, 4.22, 21.58], [1.67, 5.64, 20.72], [0.43, 7.03, 19.81], [2.85, 5.62, 19.06], [1.87, 0.01, 30.95], [0.76, 1.42, 30.26], [3.17, 0.02, 29.49], [1.88, 1.42, 28.54], [0.6, 8.45, 27.66], [3.07, 7.06, 26.79], [1.79, 8.46, 25.93], [0.54, 1.4, 25.07], [3.03, 8.45, 24.16], [1.75, 1.4, 23.31], [0.48, 8.45, 22.46], [2.97, 7.04, 21.56], [1.68, 8.45, 20.7], [0.43, 1.41, 19.81], [2.88, 8.45, 19.04], [1.87, 2.83, 30.95], [0.76, 4.24, 30.26], [3.17, 2.84, 29.49], [1.88, 4.24, 28.54], [0.6, 2.82, 27.66], [3.07, 1.42, 26.79], [1.79, 2.83, 25.93], [0.54, 4.21, 25.07], [3.02, 2.82, 24.17], [1.75, 4.22, 23.32], [0.48, 2.81, 22.47], [2.97, 1.4, 21.56], [1.67, 2.8, 20.72], [0.42, 4.22, 19.87], [2.85, 2.83, 19.06]], "largest_force_eV_per_A": 0.055}, "run_times": ["structure search with the learned potential PET-MAD and D3 (75 atoms): 109 s on 16 vCPUs (Intel Xeon).", "r²SCAN+rVV10 relaxation of a slab in our DFT code (75 atoms): 3,654 s on 16 vCPUs (Intel Xeon).", "r²SCAN+rVV10 relaxation of a slab in our DFT code, 3 runs (30 to 75 atoms): 27 to 925 s each on 16 vCPUs (AMD EPYC, Intel Xeon).", "r²SCAN+rVV10 single point of a slab in our DFT code, 3 runs (30 to 75 atoms): 57 to 3,736 s each on 16 vCPUs (AMD EPYC, Intel Xeon)."]}